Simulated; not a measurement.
{"material": "amorphous Hf₆₉Sr₃₁ oxide", "nominal_atomic_percent": {"Hf": 25.65, "O": 62.83, "Sr": 11.52}, "how_its_cells_were_made": "The learned potential PET-MAD-S 1.6 cooled 6 melts of about 101 atoms (starting temperature 4400 to 4500 K) at 97 to 99 K/ps, with its pressure corrected to DFT's, to 45% of their starting temperature, and then to 300 K in a few ps. VASP, in r²SCAN+rVV10 without spin, then relaxed each glass's atoms and volume at 0 K. Springs kept the hot anions from pairing. So fast a quench leaves more disorder than a real glass has, and the composition may really crystallise or unmix.", "cell": "Number 1 of 6. One cell's values scatter about the glass's.", "atoms_in_the_cell": {"Hf": 26, "O": 64, "Sr": 12}, "structure": {"method": "A learned potential's quench, last relaxed in r²SCAN+rVV10 by our DFT code.", "cubic_cell_side_angstrom": 11.341, "positions_angstrom": {"Hf": [[10.0, 1.31, 5.59], [9.75, 10.45, 3.15], [1.56, 4.39, 9.43], [8.69, 2.84, 9.16], [9.8, 9.01, 11.27], [4.47, 10.67, 4.48], [7.63, 10.35, 5.89], [0.9, 1.29, 11.06], [7.14, 1.97, 3.34], [3.85, 5.15, 7.38], [2.35, 7.73, 5.27], [10.44, 5.16, 7.88], [3.96, 6.95, 10.04], [11.16, 6.88, 2.77], [7.31, 7.46, 3.86], [6.6, 10.32, 2.0], [0.88, 7.75, 8.77], [2.55, 4.54, 1.26], [8.66, 1.83, 0.72], [6.76, 7.89, 11.15], [3.74, 10.08, 10.76], [3.49, 2.35, 3.39], [9.0, 4.8, 4.33], [4.33, 7.52, 2.41], [5.93, 4.89, 4.61], [10.94, 2.76, 2.82]], "O": [[3.87, 2.94, 1.43], [7.96, 9.44, 3.44], [0.75, 6.79, 4.56], [0.99, 4.28, 7.47], [1.63, 3.21, 2.83], [6.47, 7.89, 1.82], [8.24, 0.3, 2.18], [1.24, 8.29, 6.88], [4.26, 11.29, 9.27], [5.65, 11.11, 6.06], [3.08, 5.27, 10.82], [11.08, 8.96, 3.4], [5.12, 9.36, 3.19], [10.73, 3.66, 9.44], [5.34, 6.82, 4.13], [2.67, 8.18, 3.27], [8.4, 3.58, 11.11], [5.28, 10.72, 0.54], [7.21, 8.43, 5.74], [2.49, 6.22, 8.61], [9.64, 10.45, 5.4], [9.29, 6.9, 3.75], [3.84, 8.18, 0.52], [8.87, 2.86, 2.59], [0.25, 0.77, 6.46], [10.34, 7.57, 1.06], [10.13, 5.34, 5.93], [10.52, 4.84, 2.84], [7.52, 5.95, 5.39], [3.14, 6.0, 5.73], [0.89, 0.99, 9.22], [6.73, 2.24, 9.13], [6.72, 2.06, 1.22], [3.02, 0.42, 3.66], [11.11, 9.17, 9.77], [5.39, 3.14, 3.62], [1.79, 3.05, 11.04], [5.49, 4.43, 6.53], [8.53, 4.67, 8.29], [5.72, 6.21, 10.85], [2.29, 11.27, 0.28], [10.78, 2.06, 0.92], [10.55, 10.4, 1.19], [10.81, 0.81, 3.54], [0.32, 6.0, 9.73], [3.35, 3.55, 8.57], [4.93, 6.66, 8.19], [8.51, 7.42, 10.41], [1.13, 5.88, 1.58], [7.92, 10.34, 7.79], [4.01, 5.55, 2.18], [3.44, 9.42, 5.64], [10.44, 3.09, 4.77], [3.1, 2.91, 5.24], [7.53, 3.45, 4.84], [5.79, 0.43, 3.29], [9.07, 1.0, 10.25], [2.76, 8.65, 9.51], [7.28, 5.38, 3.0], [10.35, 7.15, 7.94], [9.09, 1.86, 7.36], [7.84, 9.7, 0.29], [5.52, 8.79, 9.86], [7.93, 0.9, 4.93]], "Sr": [[4.5, 2.2, 10.46], [9.99, 5.35, 0.01], [7.35, 6.67, 7.71], [2.23, 1.64, 7.24], [6.14, 4.42, 1.12], [10.36, 11.1, 8.32], [4.67, 9.34, 7.65], [10.31, 8.02, 5.74], [1.56, 10.2, 2.4], [1.17, 4.49, 5.11], [6.53, 2.2, 6.73], [6.86, 11.16, 9.77]]}}, "density": {"method": "The volume that VASP's r²SCAN+rVV10 gave after the learned potential's quench.", "known_error": "It was 4% from the measured density (root mean square) in 45 oxide glasses and dense films.", "g_per_cm3": 7.65}, "thermal_conductivity": {"method": "Calculated by the harmonic theory of Allen and Feldman, in r²SCAN+rVV10 without spin, by our plane-wave PAW DFT code. That relaxed the cell's atoms again at its volume, to 0.003 eV/Å, and found its force constants by perturbation theory, at 500 eV and Γ. They were interpolated to 4×4×4 wavevectors, with the long-ranged forces of the Born charges. A mode's diffusivity sums its couplings to the others by the heat flux, and we gave that sum's delta function a Gaussian's standard deviation of 0.95 meV, which is four spacings of the lower half of the modes. The modes have Bose–Einstein statistics, and the structure is frozen at every temperature. Anharmonicity, the long free paths of sound waves, any electrons' heat and a film's interfaces are left out.", "known_error": "It usually reads low, and it failed its check on films. For about 55 bulk oxide glasses at room temperature, it gave a median 0.8 of the measured value, and 0.65 to 1.1 for eight in ten. About a quarter of those were measured as diffusivities, which we multiplied by our own heat capacities. For 19 oxide and nitride films the median was 0.8 too, but that range was 0.5 to 1.6, and it predicted the changes between one laboratory's films no better than assuming none. In–Zn and In–Ga–Zn oxides read 0.45 to 0.75, and no oxide of Hf or Zr could be checked. Other temperatures are nearly unchecked, and the cold values can be much lower still, as Si₃N₄'s was at 100 K.", "at_300_k_w_per_m_k": 0.704, "along_x_y_and_z_at_300_k_w_per_m_k": [0.685, 0.689, 0.737], "by_temperature_w_per_m_k": {"100 K": 0.391, "150 K": 0.513, "200 K": 0.6, "250 K": 0.661, "300 K": 0.704, "400 K": 0.756, "500 K": 0.785, "600 K": 0.802}}, "dielectric_response": {"method": "Perturbation theory in r²SCAN+rVV10 by our DFT code, on a shifted 2×2×2 mesh, with the ions' part from the harmonic modes at Γ. One soft mode can dominate that part in a cell.", "known_error": "These weren't themselves checked against measurements. In 356 oxide cells both constants were a median 2% above those of a method in VASP, whose static constant erred by about 25% against measured oxides. That one was 1.6 to 1.8 times too high for five of nine films with much La or Zr, and only 0.4 to 0.6 of the four highest measured constants, those of Nb₂O₅, SrTa₂O₆, LaLuO₃ and a bismuth borate.", "electronic_dielectric_constant": 3.83, "static_dielectric_constant": 17.3, "mean_born_charges_e": {"Hf": 4.65, "O": -2.37, "Sr": 2.57}}, "run_times": ["r²SCAN+rVV10 relaxation, perturbation theory with a field and Allen–Feldman sums in our DFT code (102 atoms): 1,132 s on 16 vCPUs (AMD EPYC)."]}